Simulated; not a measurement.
{"formula": "HfO2", "space_group": "Pca2_1", "property": "point defect", "of": {"defect": "interstitial Mg"}, "method": {"name": "HSE06 supercell at one k-point, with the atoms relaxed from where r²SCAN left them after a search in PBEsol, and corrected for its size, with r²SCAN's changes of energy in a larger supercell of 192 atoms", "program": "VASP 6.6.1, with our DFT code for the band gap and the permittivities, and pydefect 0.10.1 for the correction", "known_error": "This sort of defect wasn't checked systematically, but donors' levels deeper than 0.1 eV were 0.3 eV from measured ones on average, and anion vacancies' 0.5 eV; those tests had no larger supercell and no relaxation in the hybrid. This method failed a later check on impurities of many sorts, though it would have passed without the cases in Ge. It missed 11 of 52 measured levels, and we allowed at most a fifth. With each missed one put at a band edge, it was off by 17% of the gap on average, and a guess of mid-gap by 24%. That leaves out 54 more, which it hadn't settled or hadn't been run for. Of the 33 in hosts other than Ge it missed 2, and was off by 9%, against that guess's 24%."}, "notes": ["Charges from +2 to −2 were calculated, in a supercell of 96 atoms whose images lie 10.5 Å apart. There, at one mean-value k-point, away from Γ, VASP relaxed 23 defect structures with PBEsol, and then, with r²SCAN, the best at each charge that the defect held. A relaxation stops, often at its first step in the second functional, once it is predicted to gain under 4 meV more in the first or 8 meV in the second, and that gain is counted. One that runs out of steps may have up to 50 meV left. The size correction (after Kumagai and Oba) uses a static permittivity of 19 to 24 by axis.", "Only its likeliest places were calculated, so a lower one may have been missed. Only the nearest neighbours are listed, so longer bonds may be left out.", "The remaining notes are on the crystal's structure and ground state.", "The gap in r²SCAN is typically 20 to 30% too narrow, by our tests."], "caution": "Some of these results are doubtful; see the notes after them.", "structure": {"cell": {"a": 5.247, "b": 5.031, "c": 5.06}, "sites": [["Hf", "4a", 0.0325, 0.233, 0], ["O", "4a", 0.133, 0.43, 0.3602], ["O", "4a", 0.2321, 0.9611, 0.7499]], "relaxed_in": "r²SCAN", "starting_structure": "a calculated one from the Materials Project"}, "values": {"host_band_gap_eV": 6.08, "stable_charges": [2, 1], "further_charges_may_be_stable": true, "transition_levels": [{"charges": "+2/+1", "above_valence_band_eV": 5.0, "below_conduction_band_eV": 1.08}], "capture_of_a_carrier": {"charge_before": 1, "captures": "hole", "zero_phonon_line_eV": 5.0, "relaxation_energy_eV": 1.4, "mean_phonon_energy_meV": 56, "huang_rhys_factor": 25.0, "classical_barrier_to_nonradiative_capture_eV": 2.31, "emission_peak_if_radiative_eV": 3.6, "emission_width_at_300_K_eV": 0.74}}, "ground_state": {"method": "r²SCAN", "program": "our DFT code", "energy_above_hull_meV_per_atom": 20, "magnetic_order": "none"}, "notes_on_the_results": {"notes": ["VASP then relaxed the perfect cell and six of the defect's structures in HSE06, on the same lattice. The perfect cell's atoms moved by up to 0.01 Å, which gained 0.02 eV, and the defect's structures were given the same moves beforehand. The valence-band top is the perfect cell's highest level, moved by r²SCAN's step from its k-point to the true top, and the gap of 6.1 eV is HSE06's by our DFT code. These values leave out spin–orbit coupling, which narrows the ground state's gap by 0.05 eV.", "The study in r²SCAN has these doubts. A charge more negative than 0 would be unusual for this defect, and isn't counted. By this method an electron also traps itself in the perfect crystal, by 0.36 eV, so no more than the rest of its depth binds it to the defect. Whether a charge more negative than +1 is stable isn't known, since that turns on an energy that this method can't give. The hybrid started only from its structures, so a level beside a charge of −2 isn't settled here either.", "With r²SCAN, VASP also relaxed the states that are stable or nearly so in a larger supercell, of 192 atoms whose images lie 14.3 Å apart, and corrected them likewise. That changed their energies by +0.13 eV at +2, +0.01 eV at +1, +0.01 eV at 0, −0.03 eV at −1 and −0.05 eV at −2. HSE06 wasn't run in that cell, and its energies at those charges are given the same changes. A still larger cell might move a level by up to as much again, either way.", "As the Fermi level rises through the gap, the defect's charge seems to go from +2 to +1, then −2. (+2/+1) lies 5.00 eV above the valence-band top and 1.08 eV below the conduction-band bottom. (+1/−2) isn't settled, and came out 5.21 eV above the valence-band top and 0.88 eV below the conduction-band bottom. It takes more than one electron at once (negative U), and there the charge 0 lies 0.11 eV higher and −1 lies 0.10 eV higher.", "Counting from the valence-band top, the study from r²SCAN's energies, in the same gap, has (+2/+1) at 4.85 eV; (+1/−2) at 5.15 eV. That study's energy at a charge of +1 isn't plain r²SCAN's, whose self-interaction tends to spread a carrier. The trapped electron's energy is taken from its orbital, as calculated in the same structure without that carrier. Not all of that study's levels are settled.", "At a charge of +2, it has 6 O at 1.89 to 2.07 Å. At a charge of +1, with one unpaired electron and 78% of the atoms' spin on two Hf, it has 6 O at 1.91 to 2.13 Å. At a charge of −2, it has 5 O at 1.94 to 2.10 Å.", "At a charge of 0 it can rearrange, but the best such structure that was found misses being stable by 0.11 eV where it comes nearest: it has 5 O at 1.90 to 2.04 Å.", "The defect's own relaxation in HSE06 gained 0.02 eV at +2, 0.01 eV at +1, 0.02 eV at 0, 0.02 eV at −1 and 0.02 eV at −2. With self-interaction taken out, the study in r²SCAN traps an electron 1.24 eV from the conduction-band bottom, at a charge of +1. Methods can differ by half an eV or more on such a carrier, even on one structure.", "At a charge of +1 the defect can capture a hole from the valence-band top, which frees 5.00 eV. The atoms then move, by 4.0 amu^½ Å in mass-weighted distance, and give 1.40 eV to phonons, so the emission peaks at 3.60 eV. Of that relaxation, 0.30 eV is the correction for the cell's size, mostly for the ions' polarisation beyond it. The motion and its forces are only those within the cell. By the forces that set off that motion, the phonons' mean energy is 56 meV, and so the Huang–Rhys factor is 25. That makes the band 0.66 eV wide at half its height in the cold, and 0.74 eV at 300 K. The two states' parabolas cross 2.3 eV up, which is the classical barrier to capture without light. Any error in HSE06's gap passes into these energies. Stiff modes rule the phonons' mean energy, so the Huang–Rhys factor is a lower bound. In our one test, HSE06 put the emission of C in GaN 0.6 eV too low.", "At a charge of −2 the defect has more electrons than its kind usually holds. The extra electrons may be trapped on the host's atoms beside it, and no run shows whether they would be lower if trapped far away.", "HSE06 often makes so wide a gap too narrow, by a few tenths of an eV or, in the widest, by over 2 eV, so levels may lie further from one edge or both than is given, and one just inside the true gap may be missed.", "The functionals r²SCAN, HSE06 and DD-RSH-CAM agree that this defect can turn positive (a donor level), and that it is stable at a charge of +2 and +1. A level counts here however deep it is, and needn't dope the crystal. Further charges may be stable in each. The one level that can be compared is (+2/+1): r²SCAN, HSE06 and DD-RSH-CAM put it 80%, 82% and 81% of the way up their gaps, and differ by 2% of the gap. These results aren't independent: each hybrid starts from r²SCAN's structures and spins and tries no other charge, and r²SCAN takes HSE06's band edges.", "Across a series of dopants between the atoms in this crystal, r²SCAN and HSE06 mostly agree on the trend of the levels that both give as values. Among 16 dopants, 75 pairs of those levels have the same charges and lie at least 5% of the gap apart in some functional, and both put 74 of these pairs in the same order. That leaves out any level that one of them doesn't settle, on which they may agree less. On whether a dopant can turn positive, negative, both or neither anywhere in the gap, they agree for 17 of the 17 whose stable charges both give. DD-RSH-CAM has too few of those levels to be compared.", "The remaining notes are on the crystal's structure and ground state.", "The crystal lies 20 meV per atom above another structure of this formula, a measured one (COD 1528988) in space group P2_1/c."]}, "run_times": {"this_property": ["Our DFT code, r²SCAN single point (12 atoms, 96 k-points): 13 s on 4 vCPUs (AMD EPYC).", "Our DFT code, HSE06 single point with band energies (12 atoms, 36 k-points, bands at 10 k-points): 60 s on 16 vCPUs (AMD EPYC).", "Our DFT code, r²SCAN single point with band energies (12 atoms, 128 k-points, bands at 4 k-points): 17 s on 4 vCPUs (AMD EPYC).", "Our DFT code, r²SCAN DFPT Γ-point phonons, permittivity and Born charges with their ground state (12 atoms, 96 k-points, further k-points of its own for the field's response): 32 s on 16 vCPUs (AMD EPYC).", "pydefect, finite-size charge corrections, 40 runs: 1 to 7 s each on 4 vCPUs (AMD EPYC), summing to 1.8 min.", "Its runs, timed or not, include those on the perfect crystal, and the semilocal search for the defect's structures."]}}